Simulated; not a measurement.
{"formula": "TiFeGa5", "space_group": "P4/mmm", "property": "magnetic moments under pressure", "method": {"name": "r²SCAN, from cells of slightly less and more volume with the shape and atoms relaxed, at 0 K", "program": "dft", "known_error": "In our tests of r²SCAN on three strongly magnetic metals, the net moment's fall with pressure was within 12% of the measured one in two of them, but three times too small in YFe₂, and in 29 crystals whose d ln m/d ln V was 1 or more, another meta-GGA found no magnetic order in half, and typically differed by a factor of two in the rest."}, "notes": ["The remaining notes are on the crystal's structure and ground state.", "r²SCAN puts the magnetic metals Cr, Fe and Co too low in energy beside many of their compounds, so one that has been made can seem unstable, most of all where that element is among its competing phases.", "r²SCAN can give a metal moments that are too large, or that the real one lacks, and can choose the wrong order."], "structure": {"cell": {"a": 4.026, "c": 6.584}, "sites": [["Ti", "1a", 0, 0, 0], ["Fe", "1b", 0, 0, 0.5], ["Ga", "1c", 0.5, 0.5, 0], ["Ga", "4i", 0, 0.5, 0.2951]], "relaxed_in": "r²SCAN", "starting_structure": "a calculated one from the Alexandria database"}, "values": {"log_moment_slope_with_log_volume": 2.12, "hydrostatic_bulk_modulus_GPa": 107}, "ground_state": {"method": "r²SCAN", "program": "dft", "energy_above_hull_meV_per_atom": 30, "magnetic_order": "antiferromagnetic"}, "notes_on_the_results": {"notes": ["With 2% less and more volume (steps of 0.02 in ln V), and the shape and atoms relaxed, in the same magnetic order, the pressure changes by +2.25 and −2.04 GPa, which is a bulk modulus of 107 GPa. Each 1% of volume changes a by 0.36% and c by 0.28%.", "The integral of the spin density's size, which is 0.34 μB per atom, changes by −4.30% when squeezed and by +4.18% when stretched, so d ln m/d ln V is 2.12."]}, "run_times": {"this_property": ["r²SCAN relaxation in a fixed cell, 5 runs (14 atoms, 400 k-points, spin-polarised): from 11 s to 32 s (both of those: 1 step) on 16 vCPUs (AMD EPYC), summing to 1.9 min."]}}